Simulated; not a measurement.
{"series": "The asymmetric 51.7° boundary (6 -8 5)/(2 0 -1) (Σ25) in cubic conductors", "what_changes": "the conductor", "about": "These values are gathered from the members' own records, and the series may have further members that aren't given here. A pair of members is compared in the methods that have both. The methods disagree on it if two put it in opposite orders, each by more than any stated margin, and it's otherwise too close to tell if one is within that margin. Signs are counted likewise. A percentage is null where the mean size is within the margin. Agreement between methods doesn't show that they're right.", "quantities": [{"quantity": "the specific resistance at 300 K, in fΩ m²", "methods_and_checks": [{"for": ["Cu (fcc)", "Ir (fcc)", "Mo (bcc)", "Rh (fcc)"], "about": "Plane-wave DFT, of one flat boundary in a small repeat, which r²SCAN relaxed from learned potentials' proposals. A resistance is from the Landauer transmission, and leaves out the perfect crystals' ballistic one. This method missed its lab check. As a share of what measured polycrystals show for each boundary crossed, which is itself uncertain by up to twofold, the median resistance of three to five clean general boundaries was about 110% in Al, 30% in Cu and 30% in Ni. Against less certain measurements it was about 110% in Ag, 50% in Au and 90% in Mo. In Zn the search gave too few boundaries to compare. Earlier studies by this method missed too, as real boundaries in bulk metals resisted more than the calculated ones. These energies haven't been compared with measurements."}, {"for": ["Al3Sc (L12)", "CoSi2 (fluorite)", "NiAl (CsCl type)", "NiSi2 (fluorite)", "RuAl (CsCl type)"], "about": "Plane-wave DFT, of one flat boundary in a small repeat, which r²SCAN relaxed from learned potentials' proposals. A resistance is from the Landauer transmission, and leaves out the perfect crystals' ballistic one. We found no usable measurement of the resistance of a boundary or fault in such a compound. On elemental metals' clean boundaries this method missed its lab check, as in earlier studies, since real polycrystals resisted up to several times as much. These energies haven't been compared with measurements."}], "members": [{"member": "Cu (fcc)", "r²SCAN": 0.184, "PBEsol": 0.184, "LAK": 0.189}, {"member": "Al3Sc (L12)", "r²SCAN": 2.05, "PBEsol": 2.04, "LAK": 2.07}, {"member": "CoSi2 (fluorite)", "note": "Atoms in the middle between the two boundaries lie up to 0.2 Å from the crystal's sites, so the junction is strained where it meets the perfect crystals, and a longer cell may give other values. In PBEsol: a crystal's potential in the slab strays from its bulk's by over 0.15 eV somewhere, so the slab may be too short.", "r²SCAN": 2.08, "PBEsol": 1.99, "LAK": 2.17}, {"member": "Ir (fcc)", "r²SCAN": 0.608, "PBEsol": 0.597, "LAK": 0.637, "PBEsol+SOC": 0.629}, {"member": "Mo (bcc)", "r²SCAN": 0.955, "PBEsol": 0.912, "LAK": 1.0}, {"member": "NiAl (CsCl type)", "note": "Atoms in the middle between the two boundaries lie up to 0.2 Å from the crystal's sites, so the junction is strained where it meets the perfect crystals, and a longer cell may give other values. In r²SCAN another form, within 0.02 J/m² of this one, resists 11% less. In r²SCAN and PBEsol: a crystal's potential in the slab strays from its bulk's by over 0.15 eV somewhere, so the slab may be too short.", "r²SCAN": 0.669, "PBEsol": 0.637, "LAK": 0.727}, {"member": "NiSi2 (fluorite)", "r²SCAN": 3.09, "PBEsol": 2.59, "LAK": 3.44}, {"member": "Rh (fcc)", "r²SCAN": 0.432, "PBEsol": 0.442, "LAK": 0.42}, {"member": "RuAl (CsCl type)", "note": "In r²SCAN another form, within 0.01 J/m² of this one, resists 15% less.", "r²SCAN": 1.43, "PBEsol": 1.36, "LAK": 1.51}], "agreement": {"margin": 0.1, "all methods": {"on_each_member's_sign": {"agree": 9, "disagree": 0}, "on_each_pair's_order": {"agree": 34, "disagree": 0, "too_close_to_tell": 2}}, "PBEsol against r²SCAN": {"on_each_member's_sign": {"agree": 9, "disagree": 0}, "on_each_pair's_order": {"agree": 34, "disagree": 0, "too_close_to_tell": 2}, "mean_difference": -0.0829, "mean_absolute_difference_as_percent_of_the_mean_size": 6.7, "mean_absolute_difference_in_changes_between_members_as_percent_of_their_mean_size": 12.2}, "LAK against r²SCAN": {"on_each_member's_sign": {"agree": 9, "disagree": 0}, "on_each_pair's_order": {"agree": 34, "disagree": 0, "too_close_to_tell": 2}, "mean_difference": 0.0739, "mean_absolute_difference_as_percent_of_the_mean_size": 6.0, "mean_absolute_difference_in_changes_between_members_as_percent_of_their_mean_size": 9.2}}}, {"quantity": "the energy, in J/m²", "methods_and_checks": [{"for": ["Cu (fcc)", "Ir (fcc)", "Mo (bcc)", "Rh (fcc)"], "about": "Plane-wave DFT, of one flat boundary in a small repeat, which r²SCAN relaxed from learned potentials' proposals. A resistance is from the Landauer transmission, and leaves out the perfect crystals' ballistic one. This method missed its lab check. As a share of what measured polycrystals show for each boundary crossed, which is itself uncertain by up to twofold, the median resistance of three to five clean general boundaries was about 110% in Al, 30% in Cu and 30% in Ni. Against less certain measurements it was about 110% in Ag, 50% in Au and 90% in Mo. In Zn the search gave too few boundaries to compare. Earlier studies by this method missed too, as real boundaries in bulk metals resisted more than the calculated ones. These energies haven't been compared with measurements."}, {"for": ["Al3Sc (L12)", "CoSi2 (fluorite)", "NiAl (CsCl type)", "NiSi2 (fluorite)", "RuAl (CsCl type)"], "about": "Plane-wave DFT, of one flat boundary in a small repeat, which r²SCAN relaxed from learned potentials' proposals. A resistance is from the Landauer transmission, and leaves out the perfect crystals' ballistic one. We found no usable measurement of the resistance of a boundary or fault in such a compound. On elemental metals' clean boundaries this method missed its lab check, as in earlier studies, since real polycrystals resisted up to several times as much. These energies haven't been compared with measurements."}], "members": [{"member": "Cu (fcc)", "r²SCAN": 0.9, "PBEsol": 0.94, "RPBE": 0.73}, {"member": "Al3Sc (L12)", "r²SCAN": 1.1, "PBEsol": 1.07, "RPBE": 0.92}, {"member": "CoSi2 (fluorite)", "note": "Atoms in the middle between the two boundaries lie up to 0.2 Å from the crystal's sites, so the junction is strained where it meets the perfect crystals, and a longer cell may give other values. In PBEsol: a crystal's potential in the slab strays from its bulk's by over 0.15 eV somewhere, so the slab may be too short.", "r²SCAN": 1.31, "PBEsol": 1.21, "RPBE": 1.05}, {"member": "Ir (fcc)", "r²SCAN": 1.8, "PBEsol": 1.97, "RPBE": 1.65}, {"member": "Mo (bcc)", "r²SCAN": 2.03, "PBEsol": 1.97, "RPBE": 1.81}, {"member": "NiAl (CsCl type)", "note": "Atoms in the middle between the two boundaries lie up to 0.2 Å from the crystal's sites, so the junction is strained where it meets the perfect crystals, and a longer cell may give other values. In r²SCAN another form, within 0.02 J/m² of this one, resists 11% less. In r²SCAN and PBEsol: a crystal's potential in the slab strays from its bulk's by over 0.15 eV somewhere, so the slab may be too short.", "r²SCAN": 1.22, "PBEsol": 1.13, "RPBE": 1.0}, {"member": "NiSi2 (fluorite)", "r²SCAN": 1.08, "PBEsol": 1.05, "RPBE": 0.91}, {"member": "Rh (fcc)", "r²SCAN": 1.52, "PBEsol": 1.68, "RPBE": 1.37}, {"member": "RuAl (CsCl type)", "note": "In r²SCAN another form, within 0.01 J/m² of this one, resists 15% less.", "r²SCAN": 1.69, "PBEsol": 1.69, "RPBE": 1.52}], "agreement": {"margin": 0.03, "all methods": {"on_each_member's_sign": {"agree": 9, "disagree": 0}, "on_each_pair's_order": {"agree": 33, "disagree": 0, "too_close_to_tell": 3}}, "PBEsol against r²SCAN": {"on_each_member's_sign": {"agree": 9, "disagree": 0}, "on_each_pair's_order": {"agree": 33, "disagree": 0, "too_close_to_tell": 3}, "mean_difference": 0.00667, "mean_absolute_difference_as_percent_of_the_mean_size": 5.4, "mean_absolute_difference_in_changes_between_members_as_percent_of_their_mean_size": 25.2}, "RPBE against r²SCAN": {"on_each_member's_sign": {"agree": 9, "disagree": 0}, "on_each_pair's_order": {"agree": 35, "disagree": 0, "too_close_to_tell": 1}, "mean_difference": -0.188, "mean_absolute_difference_as_percent_of_the_mean_size": 13.4, "mean_absolute_difference_in_changes_between_members_as_percent_of_their_mean_size": 9.3}}}]}